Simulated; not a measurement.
{"formula": "BiFeO3", "space_group": "R-3", "property": "electric field gradients and quadrupole couplings", "method": {"name": "r²SCAN+U (U = 2.5 eV on Fe)", "program": "dft", "known_error": "In our tests on 74 crystals, none a known magnet or with a U, 83 quadrupole couplings lay typically 10% from the measured ones, but small ones can be far off, and in four salts with nearly degenerate d orbitals Fe's Mössbauer splittings were mostly 1.6 to 3 times too large."}, "notes": ["The gradients are for atoms at rest. Vzz is the tensor's principal value of largest size. A coupling is the size of eQVzz/h, for the isotope's tabulated quadrupole moment Q (Stone, IAEA, INDC(NDS)-0833, 2021, and for Bi arXiv:2503.19488). The gradients are calculated with harder PAW data than usual, which can change the gradients at elements other than Bi by about a tenth.", "Spin–orbit coupling is left out, which can move the gradients at and beside Bi. In our tests it moved some heavy elements' by next to nothing, and Bi's in Bi₂Se₃ by over half.", "The gradients are those of the magnetic state, whose order, uneven filling of the orbitals or slight distortion can give a site a gradient or an asymmetry that the structure's symmetry forbids. Where it makes a site's atoms differ, the largest is given. An NQR line leaves out the hyperfine field of that order, which would split it.", "The remaining notes are on the crystal's structure and ground state.", "In our tests on oxides, the gap in r²SCAN with a U missed measured ones by 0.5 eV on average, and was about as often too wide as too narrow.", "r²SCAN+U can choose the wrong magnetic order, or give one to a crystal that really has none."], "caution": "The crystal's structure or ground state is in some doubt; see the notes after the results.", "values": {"sites": {"Bi": {"Vzz_1e21_V_per_m2": -46.8, "asymmetry": 0.0, "Vzz_axis": "along c", "isotope": "209Bi", "quadrupole_coupling_size_MHz": 478, "highest_NQR_line_MHz": 79.7}, "Fe": {"Vzz_1e21_V_per_m2": 1.12, "asymmetry": 0.29}, "O": {"Vzz_1e21_V_per_m2": 7.76, "asymmetry": 0.52, "isotope": "17O", "quadrupole_coupling_size_MHz": 4.8, "highest_NQR_line_MHz": 1.37}}}, "structure": {"cell": {"a": 5.206, "c": 19.946}, "sites": [["Bi", "6c", 0, 0, 0.1047], ["Fe", "6c", 0, 0, 0.3337], ["O", "18f", 0.0007, 0.3541, 0.9444]], "relaxed_in": "r²SCAN+U (U = 2.5 eV on Fe)", "starting_structure": "a calculated one from the Open Quantum Materials Database"}, "ground_state": {"method": "r²SCAN+U", "program": "dft", "energy_above_hull_meV_per_atom": 72, "magnetic_order": "antiferromagnetic"}, "notes_on_the_results": {"notes": ["By Löwdin's projections, Bi's p orbital along the axis of Vzz holds 0.77 electrons, and the two across it 0.53 each on average. These counts move charge from anions to cations, so they compare only between sites with like neighbours, and to about 0.03 electron. In our tests such counts followed large changes of a gradient, but not always those of about 10%.", "The remaining notes are on the crystal's structure and ground state.", "The crystal's relaxation moved far from the starting structure.", "Another structure of this formula, a measured one (COD 2102909) in space group R3c, lies 69 meV per atom below the crystal."]}, "run_times": {"this_property": ["r²SCAN+U single point with electric field gradients (20 atoms, 144 k-points, spin-polarised, 800 eV cutoff): 62 s on 16 vCPUs (AMD EPYC).", "r²SCAN+U single point (20 atoms, 144 k-points, spin-polarised): 53 s on 16 vCPUs (Intel Xeon).", "Together these used 31 vCPU-minutes."]}}